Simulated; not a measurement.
{"film": "Pt", "face": "Pt(111)", "precursor": "Pt(MeCp)(CH3)3", "co_reactants": ["H2O2"], "abbreviations": {"MeCpH": "1-methylcyclopentadiene, C6H8", "MeCp": "methylcyclopentadienyl, C6H7"}, "about": "A calculated cycle of thermal atomic layer deposition (ALD), in growth on one face of the film itself, so it says nothing of nucleation on another material. Its values are calculated, and use a measurement only where they say so. The precursor and the process may never have been tried, and volatility wasn't calculated. * marks an adsorbed species, (g) a gas and (s) a solid. Formulas show which atoms are joined, and no multiple bonds.", "caveat": "In rev-vdW-DF2's tests of this slab with Cl, CO and an adatom, a finer k-mesh than the energies' moved an energy of adsorption by up to 0.02 eV (1.5%), a wider cell (where the site was the same) by 0.03 eV (1.7%), and more held layers by 0.04 eV (2.7%), where the percentages are of those energies' mean size.", "series": ["Thermal ALD on Pt(111) with H2O2, in which the metal's precursor changes", "Thermal ALD on Pt(111) from Pt(MeCp)(CH3)3, in which the co-reactant changes", "Thermal ALD from Pt(MeCp)(CH3)3 and H2O2, in which the film or its face changes"], "conditions": "Pt(MeCp)(CH3)3 at 10 Pa for 2 s, then H2O2 at 100 Pa for 10 s, each followed by 5 s in vacuum.", "method": {"slab": "The slab was cut from the crystal at rev-vdW-DF2's lattice (a = 3.954 Å), and is 6.8 Å thick, with its lowest 50% of atoms held.", "dft": "Plane-wave PAW DFT in our DFT code. Each adsorbed fragment and each step was calculated alone on a slab about 11 to 14 Å wide. Learned potentials proposed poses and paths, and rev-vdW-DF2 gave the structures and the adsorbates' harmonic vibrations. r²SCAN+rVV10, optB88-vdW and RPBE are single points on those. optB88-vdW is close kin to rev-vdW-DF2, so their agreement shows little. RPBE has no dispersion, and can leave a molecule unbound on those structures, which acts as a false barrier to its landing, so its kinetics means little for bulky precursors.", "network": "The steps were listed by rule: the loss of each ligand, the scissions of small fragments, chosen transfers of H and of ligands, and the ways to volatile products. A step outside that list may be faster. A metal complex or silane that any of our cycles doses is taken only in the pose in which it lands, even where a step makes it on the face. Some have a form that is lower by 0.2 to about 2 eV, so such a step can be far too slow. A larger ligand breaks down only by the one or two routes that a rough search with the learned potential PET-MAD found easiest, and takes H in one order. That choice matters: for one Ru precursor, adding other cycles' carbon fragments cut the growth 7 to 600 times, and the precursor's own deposition thousands of times.", "rates": "Harmonic transition-state theory, on the adsorbates' own modes less a saddle's lowest, with those under 50 cm⁻¹ raised to that, and ideal gases with their full entropy. There's no tunnelling, and equivalent paths count once. Diffusion and a molecule's landing in its adsorbed state are assumed to have no barrier. An atom joins or leaves a solid, with no barrier, as a bare adatom. On a flat face a lone one usually lies well above the solid, so the last ligand may leave more easily at a real step or island. A metal atom can also do so with one of the face's O, as at a kink, and in a further run with one halogen. Either can give etching, which may or may not be real. Where DFT's layers of a compound film's own elements, or of Al or Zn, gather into islands, atoms also pass straight between those and the solids, which can speed etching as well as growth, though a step's values are a lone adatom's. Other atoms first have to leave theirs.", "simulation": "Our own mean-field rate equations, with 15 sites a nm² and nothing fitted to measurements, ran from the clean face for up to 100 cycles. Residues can go on building up for thousands, so even a growth that isn't marked as still changing may later fall, or stop. By-products never return, one with a metal, Si or B but no C or H leaves no faster than its vapour pressure in that functional allows (where it isn't also a reactant, and the calculated solids and 100 Pa of O2 can make it up; RPBE's is often many powers of ten above the others', and can give false etching), and the face keeps its structure. In a cycle, residues stay on top and block the face, and a solid that their chemical potentials favour is only noted. The precursor was also run by itself, on the steps that all its cycles on this face share, and once more with its metal's carbides, nitrides, oxides and phosphides free to grow and one atomic layer of the film within reach. Any carbon of its own can also become graphite, with no barrier, in a third such run, and in no other. In those three its own O, and its N except on a nitride, are crowded as its other fragments are. No other solid has a surface of its own, so the model can miss the growth of an oxide that ends a real window. The cycles ended sooner only where they repeated exactly, or were very slow to integrate. Any others are marked as still changing if their deposit varied by over 5% plus 0.005 atoms a nm² in the last 30, unless they swing. A swing's mean can depend on the time steps. Bare foreign adatoms that are under 1e-20 a site name no solid, unless the face also holds islands of them, or bare carbon chains.", "crowding": "A fragment's binding weakens as in DFT's layers of it, or of one with the same two or more atoms other than H, and steeply beyond the densest, which a small cell can make too sharp for a large ligand. Any other, and NH3, is raised by the layer's spreading pressure times its van der Waals footprint, and if it's volatile by at most its binding. Any attraction in DFT's layers is left out, unless single atoms gather into islands. A gas with a calculated vapour pressure counts as volatile above 1e-4 Pa, a sharp switch that can itself start or stop the growth. Only this cycle's own layers lend their curves, so another cycle on this face may crowd the same fragment differently. A molecule that may lie on top of the layer takes almost no room, so one that evaporates slowly can pile up past a layer. A metal complex's saddle is raised as its reactants are, and any other by the mean of its two sides. There are no hydrogen bonds between unlike species, so NH3 and H2O are hindered too much. In 5678 of our rev-vdW-DF2 calculations of a fragment or a saddle in a layer of another, made after this rule was chosen, the mean rise was 0.52 eV, and 0.80 eV by this rule, whose mean error was 0.50 eV (77% of the rises' mean size). 40% of those layers were of O, CO, Cl or F, and 75% on pure metals. A full layer can jam, since a step's products need their whole size in it, which can give a false lack of growth. Growth can be very sensitive to those sizes: making one residue 7% smaller cut one cycle's a hundredfold, and giving fragments that differ only in H their own sizes, in place of one, moved some onsets by over 200 K, in several functionals alike. The model also assumes that H crowds only H, that bare metal atoms crowd only each other, that a co-reactant's own O, N, halogen, Si, B, Al or Zn species crowd only each other (but for O beside a halide or oxide precursor), and that all the rest crowd each other. In DFT's layers those groups do crowd each other. The assumption stands in for a real layer's defects and for reactions on top of it, so the groups' amounts can add up to more than a real face holds. One further run has a single group. Where a layer was calculated in two cells, and its lone fragment binds more strongly in the wider one than in the narrower, that gain is left out, as is any smaller repulsion."}, "checks_against_measurements": ["This model missed our pass mark against published processes (70% of each outcome right, and temperatures within 50 K, better than guessing their median and 75% in order). So did an earlier version, whose cases guided its changes. It ran at its own doses, on flat faces, and is fitted to no case, but wasn't built blind to any. Growth counted, self-limited or not, at any temperature that the paper tried, unless one foreign solid stayed favoured. The figures are rev-vdW-DF2's. Its new cases are too few for a pass. Of 6 processes that grew the metal, it grew it in 3, but all of those are just old cases with one more dose. In 6 that grew an oxide or a nitride, it grew no metal, but nothing else either. For 7 precursors, its temperatures of decomposition were a mean 219 K from the published ones (42% of the absolute temperature; +162 K with its sign), or 120 K (23%; +40 K) if their carbon can become graphite, against 85 K for guessing their median. Many of the published ones are only upper bounds, and one is disputed. On the old cases, which are no test of the changes, it grew the metal in 19 of the 24 that did (RPBE in 4, and rev-vdW-DF2 in 2 if every adsorbate crowds every other), and wrongly in 3 of the 11 that didn't. It was off by 78 K (16%; +58 K) in 18 lowest reported temperatures of growth, against 47 K for guessing, and by 267 K (50%; +255 K) in 8 of decomposition, or 126 K (24%; +37 K) with graphite, against 86 K. Temperatures outside 50 to 650 °C count as those ends, and without graphite 9 of the 15 precursors didn't decompose below 650 °C. Most of the processes that grew the metal burn the ligands of Ru, Rh or Ir, and none confirms the model's growth from a chloride, or of a silicide or an aluminide.", "The model also missed our pass mark on published processes for Co, Cu, Ni, Pt, W and four nitrides, with no silicide or aluminide among them. They were listed beforehand, but the model was then changed after runs on closely related cycles, and a few weren't calculated. In rev-vdW-DF2 it grew the metal in 13 of 15 that did (7 if every adsorbate crowds every other, and 4 in RPBE), though two of those were only a Cu precursor's own decomposition. The count stayed at 13 until more of nitrogen's steps were added, which made it 14, but that came after these results had been seen, so the gain is no test. It grew the metal in just 2 of 12 more that had been set aside as poorer tests. It grew a conducting nitride in 2 of 10 that did, and only from 450 °C. Of 28 that gave an oxide, another nitride or nothing, it wrongly grew the conductor in 11 (4 with that crowding), and nothing in 14. With O₂ or O₃ as the only co-reactant, all 12 processes of Co, Cu, Ni and W really gave oxides, but it gave the metal in 7. It was off by a mean 122 K (23% of the absolute temperature; +89 K with its sign) in 11 lowest reported temperatures of growth, most of all on the nitrides, against 79 K for guessing their median. In 11 temperatures of decomposition, many only bounds and none on Cu or Ni, it was off by 264 K (51%; +264 K), or 135 K (26%; +84 K) with graphite, against 66 K. Those figures count as 650 °C the 2 that didn't grow below that, and the 7 that didn't decompose (1 with graphite).", "Against the tabulated enthalpies of 26 whole reactions of 12 precursors (halides, carbonyls and RuO₄), for each molecule of precursor, the mean absolute error was 1.57 eV (47% of the mean size) in rev-vdW-DF2, 1.59 (47%) in r²SCAN+rVV10, 1.94 (57%) in optB88-vdW and 1.76 (52%) in RPBE. Every one was too far uphill in every method, so the methods' spread doesn't show this error. VASP repeated three of them in all but RPBE, and was a further 0.05 to 0.36 eV uphill (2% to 13% of the error). In rev-vdW-DF2, 93 differences between them of over 0.3 eV (5.1 on average) were 15% off, and 95% had the right sign. So rev-vdW-DF2 missed our pass mark (0.5 eV and 15%). For 3 that burn two precursors' ligands, the mean absolute error was 5.53 eV (8.9% of the mean size) in rev-vdW-DF2, 4.46 (7.1%) in r²SCAN+rVV10, 5.67 (9.1%) in optB88-vdW and 4.88 (7.8%) in RPBE. So rev-vdW-DF2 missed our pass mark (the same).", "Against 15 barriers of small molecules on Ru, Rh, Ir and NiAl, derived from measurements (three are those of functionals that match molecular beams, one of them RPBE), the mean absolute error was 0.41 eV (46% of the mean size) in rev-vdW-DF2, 0.50 (55%) in r²SCAN+rVV10, 0.35 (39%) in optB88-vdW and 0.16 (18%) in RPBE. On average rev-vdW-DF2 put the 7 from the gas 0.56 eV (77%) too low, the 5 splittings on the surface 0.29 eV (31%) too low and the 3 recombinations 0.28 eV (22%) too high. In rev-vdW-DF2, 29 differences between them of over 0.2 eV (0.87 on average) were 58% off, and 86% had the right sign. So rev-vdW-DF2 missed our pass mark (0.2 eV and 25%, with differences under 50% off and 85% right in sign). RPBE met it. Trends between faces are barely tested. No measured case had a halogen, a precursor or a large ligand, or was on Mo or a silicide.", "Against 9 binding energies of H, O and small molecules on Ru, Rh and Ir, derived from measurements, the mean absolute error was 0.33 eV (29% of the mean size) in rev-vdW-DF2, 0.49 (43%) in r²SCAN+rVV10, 0.33 (29%) in optB88-vdW and 0.29 (25%) in RPBE. In rev-vdW-DF2, all of them were too strong. RPBE's error is mostly that of NH₃ and two alkanes, which it binds too weakly or not at all. In rev-vdW-DF2, 7 differences between them of over 0.2 eV (0.61 on average) were 25% off, and 100% had the right sign. So rev-vdW-DF2 missed our pass mark (0.2 eV and 25%, with differences under 50% off and 85% right in sign). Trends between faces are barely tested. No measured case had a halogen, a precursor or a large ligand, or was on Mo or a compound."], "this_network": {"fragments": 98, "steps": {"with a saddle": 169, "with no saddle on their lowest proposed path": 5, "with an estimated top": 5, "left out for want of a value": 1}, "layers": 11, "left_out": ["CH3OH* → CH3* + OH*"]}, "how_steps_are_given": "Each functional's list is the reaction energy and the barrier (electronic, in eV), and log10 of the rate constant per second at 200, 300 and 400 °C. All are for the bare face, and count from reactants that lie apart, so crowding changes them. A rate is the constant times each reactant's coverage, and a landing's is for one site at its dose's pressure. The bonds and the prefactor are rev-vdW-DF2's, and the prefactor goes with the electronic barrier at 300 °C. The lists of fastest steps rank only scissions, chosen transfers and desorption, and not additions or most other reverse steps, which may be faster.", "cycle": {"simulation": "rev-vdW-DF2's at 300 °C", "outcome": "self-limited growth", "its last cycle's balance for each Pt atom, to two figures, without traces but with side reactions, which an endless supply of gas can make huge": "Pt(MeCp)(CH3)3(g) + 160 H2O2(g) → Pt(s) + 8.6 CO2(g) + 0.065 CO(g) + 3.7 H2(g) + 68 O2(g) + 0.29 CH4(g) + 160 H2O(g)", "route": "One closed route along that cycle's net flows, for one unit of Pt. Others run beside it, so its net reaction needn't be the balance.", "net": {"reaction": "Pt(MeCp)(CH3)3(g) + 26 H2O2(g) → Pt(s) + 9 CO2(g) + 34 H2O(g)", "electronic energy, and free energy at 200, 300 and 400 °C with each gas at 1 bar, in eV": {"rev-vdW-DF2": [-81.39, -91.96, -94.06, -96.1], "r²SCAN+rVV10": [-84.26, -94.84, -96.94, -98.97], "optB88-vdW": [-81.18, -91.75, -93.85, -95.89], "RPBE": [-83.35, -93.93, -96.03, -98.07]}, "agreement": "The functionals agree on the sign at 300 °C, where they differ by up to 3.09 eV, or 3% of its mean size.", "by_other_methods": {"about": "Enthalpy at 298 K, partly from measurement. The gases and the solid's free atoms are in each method, in Gaussians, with rev-vdW-DF2's vibrations. The atoms condense by their elements' measured enthalpies of sublimation (CRC Handbook, 2000), and a compound forms from its elements in rev-vdW-DF2. It has no spin–orbit coupling, whose lowering of a heavy atom would put deposition further downhill. No rate or simulation uses it. Against the tabulated enthalpies of 12 reductions of gaseous halides and oxides by H₂, the mean absolute error was 0.46 eV (20% of the mean size) in ωB97M-V, 0.55 (23%) in ωB97M(2) and 0.35 (15%) in CCSD(T). So ωB97M-V missed our pass mark (0.5 eV and 15%). On the 26 reactions by which the slabs' methods were checked, the mean absolute error was 0.72 eV (21% of the mean size) in ωB97M-V, 0.85 (25%) in ωB97M(2) and 0.32 (9.4%) in CCSD(T). On the 3 that burn ligands, the mean absolute error was 1.68 eV (2.7% of the mean size) in ωB97M-V, 1.68 (2.7%) in ωB97M(2) and 0.32 (2.1%) in CCSD(T) (on the 1 that gave a value). No scored case had Rh or Ir.", "enthalpy_at_25_°C_eV": {"CCSD(T)": -87.61, "ωB97M-V": -86.43, "ωB97M(2)": -87.24}}}, "doses": [{"dose": "Pt(MeCp)(CH3)3", "sum": "Pt(MeCp)(CH3)3(g) + 11/2 O* → Pt(s) + CCHCHCHC* + CCHCHC* + 11/2 H2O(g)", "steps": [{"step": "Pt(MeCp)(CH3)3(g) → Pt(MeCp)(CH3)3*", "rev-vdW-DF2": [-1.46, 0.0, 3.7, 3.6, 3.6], "r²SCAN+rVV10": [-1.87, 0.0, 3.7, 3.6, 3.6], "optB88-vdW": [-1.49, 0.0, 3.7, 3.6, 3.6], "RPBE": [0.25, 0.25, -5.0, -4.4, -4.0]}, {"step": "Pt(MeCp)(CH3)3* → Pt(CH3)3* + (MeCp)*", "rev-vdW-DF2": [-2.26, 0.48, 8.1, 8.9, 9.5], "r²SCAN+rVV10": [-2.55, 0.44, 8.6, 9.3, 9.8], "optB88-vdW": [-2.19, 0.44, 8.6, 9.3, 9.8], "RPBE": [-1.66, 6.4, 7.5, 8.3], "bonds_at_the_saddle": "Pt–C 3.25 Å", "log10_prefactor": 13.1}, {"step": "(MeCp)* → cyclo[C(CH2)CHCHCHCH]* + H*", "rev-vdW-DF2": [-0.33, 0.77, 6.5, 7.7, 8.6], "r²SCAN+rVV10": [-0.47, 0.73, 6.9, 8.0, 8.8], "optB88-vdW": [-0.24, 0.86, 5.5, 6.9, 7.9], "RPBE": [-0.11, 0.94, 4.6, 6.1, 7.2], "bonds_at_the_saddle": "C–H 1.46 Å", "log10_prefactor": 14.4}, {"step": "cyclo[C(CH2)CHCHCHCH]* → cyclo[C(CH2)CCHCHCH]* + H*", "rev-vdW-DF2": [0.83, 1.46, -1.2, 1.3, 3.0], "r²SCAN+rVV10": [0.72, 1.42, -0.8, 1.6, 3.3], "optB88-vdW": [0.95, 1.58, -2.5, 0.2, 2.1], "RPBE": [0.94, 1.59, -2.6, 0.1, 2.0], "bonds_at_the_saddle": "C–H 1.69 Å", "log10_prefactor": 14.1}, {"step": "cyclo[C(CH2)CCHCHCH]* → cyclo[C(CH)CCHCHCH]* + H*", "rev-vdW-DF2": [0.31, 0.97, 4.6, 6.2, 7.4], "r²SCAN+rVV10": [0.28, 1.0, 4.3, 5.9, 7.1], "optB88-vdW": [0.33, 0.98, 4.4, 6.1, 7.2], "RPBE": [0.2, 0.88, 5.6, 7.0, 8.0], "bonds_at_the_saddle": "C–H 1.54 Å", "log10_prefactor": 14.7}, {"step": "cyclo[C(CH)CCHCHCH]* → CHCCHCHCHC*", "rev-vdW-DF2": [-0.51, 0.99, 3.4, 5.2, 6.5], "r²SCAN+rVV10": [-0.51, 1.03, 3.0, 4.9, 6.2], "optB88-vdW": [-0.55, 1.01, 3.2, 5.0, 6.3], "RPBE": [-0.69, 0.97, 3.6, 5.4, 6.6], "bonds_at_the_saddle": "C–C 2.02 Å", "log10_prefactor": 13.9}, {"step": "CHCCHCHCHC* → CCHCHCHC* + CH*", "rev-vdW-DF2": [-0.51, 1.11, 1.9, 3.9, 5.3], "r²SCAN+rVV10": [-0.69, 1.06, 2.4, 4.3, 5.6], "optB88-vdW": [-0.43, 1.19, 1.0, 3.2, 4.7], "RPBE": [-0.38, 1.2, 0.9, 3.1, 4.6], "bonds_at_the_saddle": "C–C 1.91 Å", "log10_prefactor": 13.6}, {"step": "Pt(CH3)3* → Pt(CH3)2* + CH3*", "rev-vdW-DF2": [-0.18, 0.66, 6.1, 7.2, 8.0], "r²SCAN+rVV10": [-0.26, 0.62, 6.6, 7.6, 8.3], "optB88-vdW": [-0.16, 0.71, 5.6, 6.8, 7.7], "RPBE": [-0.17, 0.88, 3.8, 5.3, 6.4], "bonds_at_the_saddle": "Pt–C 2.17 Å", "log10_prefactor": 13.0}, {"step": "Pt(CH3)2* → Pt(CH3)* + CH3*", "note": "Its lowest proposed path had no saddle. Any further barrier is the height of a pose on that path over the lowest one.", "rev-vdW-DF2": [-0.04, 0.41, 8.5, 9.1, 9.6], "r²SCAN+rVV10": [-0.14, 0.34, 9.2, 9.8, 10.2], "optB88-vdW": [-0.01, 0.45, 8.0, 8.8, 9.3], "RPBE": [0.06, 0.61, 6.4, 7.4, 8.2], "log10_prefactor": 12.8}, {"step": "Pt(CH3)* → Pt* + CH3*", "note": "Its lowest proposed path had no saddle. Any further barrier is the height of a pose on that path over the lowest one.", "rev-vdW-DF2": [0.22, 5.6, 6.7, 7.5], "r²SCAN+rVV10": [0.2, 5.6, 6.8, 7.6], "optB88-vdW": [0.18, 5.6, 6.8, 7.5], "RPBE": [0.38, 0.86, 3.3, 4.8, 5.9], "log10_prefactor": 12.4}, {"step": "CH3* → CH2* + H*", "times": "3", "rev-vdW-DF2": [0.09, 0.7, 5.6, 6.7, 7.5], "r²SCAN+rVV10": [-0.02, 0.63, 6.4, 7.3, 8.0], "optB88-vdW": [0.22, 0.83, 4.2, 5.6, 6.5], "RPBE": [0.28, 0.88, 3.7, 5.2, 6.2], "bonds_at_the_saddle": "C–H 1.54 Å", "log10_prefactor": 12.9}, {"step": "CH2* → CH* + H*", "times": "3", "rev-vdW-DF2": [-0.62, 0.18, 12.1, 12.3, 12.4], "r²SCAN+rVV10": [-0.77, 0.08, 13.0, 13.1, 13.1], "optB88-vdW": [-0.5, 0.28, 11.0, 11.3, 11.6], "RPBE": [-0.52, 0.27, 11.2, 11.5, 11.7], "bonds_at_the_saddle": "C–H 1.35 Å", "log10_prefactor": 13.9}, {"step": "CH* → C* + H*", "times": "2", "rev-vdW-DF2": [0.46, 1.2, 1.6, 3.6, 5.1], "r²SCAN+rVV10": [0.29, 1.1, 2.6, 4.5, 5.8], "optB88-vdW": [0.55, 1.3, 0.5, 2.8, 4.4], "RPBE": [0.61, 1.36, -0.1, 2.2, 3.9], "bonds_at_the_saddle": "C–H 1.54 Å", "log10_prefactor": 14.2}, {"step": "2 CH* → C2H2*", "note": "Its lowest proposed path had no saddle. Any further barrier is the height of a pose on that path over the lowest one.", "rev-vdW-DF2": [0.65, 1.58, -3.9, -0.9, 1.2], "r²SCAN+rVV10": [0.79, 1.68, -5.0, -1.8, 0.4], "optB88-vdW": [0.61, 1.58, -3.9, -0.9, 1.2], "RPBE": [0.66, 1.61, -4.2, -1.2, 0.9], "log10_prefactor": 13.0}, {"step": "C2H2* + C* → CHCHC*", "rev-vdW-DF2": [0.11, 1.41, -1.6, 1.0, 2.8], "r²SCAN+rVV10": [0.22, 1.59, -3.5, -0.6, 1.5], "optB88-vdW": [0.08, 1.36, -1.1, 1.4, 3.2], "RPBE": [0.05, 1.35, -0.9, 1.5, 3.3], "bonds_at_the_saddle": "C–C 2.11 Å", "log10_prefactor": 13.4}, {"step": "CHCHC* + C* → CCHCHC*", "rev-vdW-DF2": [-0.48, 1.35, -1.1, 1.4, 3.2], "r²SCAN+rVV10": [-0.31, 1.56, -3.3, -0.5, 1.5], "optB88-vdW": [-0.5, 1.33, -0.9, 1.5, 3.3], "RPBE": [-0.54, 1.31, -0.7, 1.7, 3.4], "bonds_at_the_saddle": "C–C 2.19 Å", "log10_prefactor": 13.3}, {"step": "H* + O* → OH*", "times": "11/2", "rev-vdW-DF2": [0.03, 1.01, 2.4, 4.3, 5.7], "r²SCAN+rVV10": [0.15, 1.2, 0.3, 2.6, 4.2], "optB88-vdW": [-0.04, 0.97, 2.8, 4.7, 6.0], "RPBE": [-0.11, 0.94, 3.2, 5.0, 6.2], "bonds_at_the_saddle": "O–H 1.64 Å", "log10_prefactor": 13.2}, {"step": "OH* + H* → H2O*", "times": "11/2", "rev-vdW-DF2": [-0.59, 0.3, 9.9, 10.5, 10.9], "r²SCAN+rVV10": [-0.45, 0.45, 8.3, 9.2, 9.8], "optB88-vdW": [-0.66, 0.25, 10.4, 10.9, 11.3], "RPBE": [-0.82, 0.18, 11.2, 11.5, 11.8], "bonds_at_the_saddle": "O–H 1.67 Å", "log10_prefactor": 13.1}, {"step": "H2O* → H2O(g)", "times": "11/2", "rev-vdW-DF2": [0.4, 0.4, 11.0, 11.5, 11.9], "r²SCAN+rVV10": [0.54, 0.54, 9.5, 10.3, 10.8], "optB88-vdW": [0.41, 0.41, 10.9, 11.5, 11.8], "RPBE": [-0.01, 0.0, 13.0, 13.1, 13.1], "log10_prefactor": 15.1}, {"step": "Pt* → Pt(s)", "reaction_energy_eV": {"rev-vdW-DF2": -1.16, "r²SCAN+rVV10": -1.13, "optB88-vdW": -1.11, "RPBE": -1.03}}]}, {"dose": "H2O2", "sum": "CCHCHCHC* + CCHCHC* + 26 H2O2(g) → 9 CO2(g) + 57/2 H2O(g) + 11/2 O*", "steps": [{"step": "H2O2(g) → H2O2*", "times": "26", "rev-vdW-DF2": [-0.5, 0.0, 5.1, 5.1, 5.1], "r²SCAN+rVV10": [-0.66, 0.0, 5.1, 5.1, 5.1], "optB88-vdW": [-0.52, 0.0, 5.1, 5.1, 5.1], "RPBE": [0.05, 0.05, 1.7, 2.0, 2.2]}, {"step": "H2O2* → 2 OH*", "times": "26", "rev-vdW-DF2": [-1.65, 0.14, 11.1, 11.4, 11.6], "r²SCAN+rVV10": [-1.94, 0.14, 11.1, 11.3, 11.5], "optB88-vdW": [-1.61, 0.14, 11.1, 11.3, 11.5], "RPBE": [-1.28, 0.31, 9.3, 9.9, 10.3], "bonds_at_the_saddle": "O–O 1.57 Å", "log10_prefactor": 12.6}, {"step": "2 OH* → H2O* + O*", "times": "57/2", "rev-vdW-DF2": [-0.62, 0.0, 13.0, 13.1, 13.1], "r²SCAN+rVV10": [-0.6, 0.0, 13.0, 13.1, 13.1], "optB88-vdW": [-0.62, 0.0, 13.0, 13.1, 13.1], "RPBE": [-0.71, 0.0, 13.0, 13.1, 13.1], "bonds_at_the_saddle": "O–H 1.18 Å, H–O 1.24 Å", "log10_prefactor": 13.1}, {"step": "CCHCHCHC* + O* → CCHCHCHCO*", "rev-vdW-DF2": [-0.6, 1.66, -4.6, -1.5, 0.7], "r²SCAN+rVV10": [-0.52, 1.86, -6.7, -3.3, -0.8], "optB88-vdW": [-0.57, 1.63, -4.3, -1.3, 0.9], "RPBE": [-0.7, 1.58, -3.7, -0.8, 1.3], "bonds_at_the_saddle": "C–O 1.90 Å", "log10_prefactor": 13.1}, {"step": "CCHCHCHCO* → CHCHCHC* + CO*", "rev-vdW-DF2": [-0.48, 0.55, 8.4, 9.4, 10.1], "r²SCAN+rVV10": [-0.53, 0.68, 7.1, 8.3, 9.2], "optB88-vdW": [-0.52, 0.42, 9.8, 10.6, 11.1], "RPBE": [-0.6, 0.33, 10.8, 11.4, 11.8], "bonds_at_the_saddle": "C–C 2.06 Å", "log10_prefactor": 14.3}, {"step": "CHCHCHC* → CCHCHC* + H*", "rev-vdW-DF2": [-0.17, 0.46, 9.1, 9.7, 10.2], "r²SCAN+rVV10": [-0.39, 0.29, 10.9, 11.2, 11.5], "optB88-vdW": [0.06, 0.71, 6.5, 7.6, 8.4], "RPBE": [0.11, 0.77, 5.8, 7.1, 7.9], "bonds_at_the_saddle": "C–H 1.51 Å", "log10_prefactor": 13.8}, {"step": "CCHCHC* + O* → CCHCHCO*", "times": "2", "rev-vdW-DF2": [-0.78, 1.65, -3.8, -0.8, 1.4], "r²SCAN+rVV10": [-0.42, 2.03, -7.9, -4.1, -1.5], "optB88-vdW": [-1.03, 1.51, -2.3, 0.4, 2.4], "RPBE": [-1.4, 1.39, -1.1, 1.5, 3.3], "bonds_at_the_saddle": "C–O 1.97 Å", "log10_prefactor": 13.7}, {"step": "CCHCHCO* → CHCHC* + CO*", "times": "2", "rev-vdW-DF2": [-0.48, 0.82, 4.9, 6.4, 7.4], "r²SCAN+rVV10": [-0.74, 0.72, 6.0, 7.2, 8.1], "optB88-vdW": [-0.28, 0.94, 3.6, 5.3, 6.4], "RPBE": [-0.19, 1.04, 2.6, 4.4, 5.7], "bonds_at_the_saddle": "C–C 2.10 Å", "log10_prefactor": 13.6}, {"step": "CHCHC* + O* → CCHCHO*", "times": "2", "rev-vdW-DF2": [-0.84, 1.17, 0.9, 3.1, 4.6], "r²SCAN+rVV10": [-0.65, 1.36, -1.1, 1.4, 3.1], "optB88-vdW": [-0.93, 1.13, 1.3, 3.4, 4.8], "RPBE": [-1.1, 1.12, 1.4, 3.5, 4.9], "bonds_at_the_saddle": "C–O 2.51 Å", "log10_prefactor": 13.3}, {"step": "CCHCHO* → CCHCO* + H*", "times": "2", "rev-vdW-DF2": [-0.35, 0.56, 8.8, 9.7, 10.3], "r²SCAN+rVV10": [-0.41, 0.59, 8.6, 9.4, 10.1], "optB88-vdW": [-0.26, 8.0, 9.0, 9.7], "RPBE": [-0.38, 0.51, 9.4, 10.2, 10.7], "bonds_at_the_saddle": "C–H 1.50 Å", "log10_prefactor": 14.6}, {"step": "CCHCO* → CHC* + CO*", "times": "2", "rev-vdW-DF2": [0.0, 0.87, 5.2, 6.7, 7.8], "r²SCAN+rVV10": [-0.14, 0.86, 5.3, 6.8, 7.9], "optB88-vdW": [0.07, 0.85, 5.3, 6.9, 7.9], "RPBE": [0.09, 0.89, 5.0, 6.6, 7.7], "bonds_at_the_saddle": "C–C 2.21 Å", "log10_prefactor": 14.4}, {"step": "CHC* → CH* + C*", "times": "2", "rev-vdW-DF2": [-0.85, 0.67, 5.3, 6.5, 7.4], "r²SCAN+rVV10": [-1.0, 0.57, 6.3, 7.4, 8.1], "optB88-vdW": [-0.84, 4.4, 5.8, 6.7], "RPBE": [-0.84, 0.81, 3.9, 5.3, 6.4], "bonds_at_the_saddle": "C–C 1.52 Å", "log10_prefactor": 12.4}, {"step": "H2O* → H2O(g)", "times": "57/2", "values": "as above"}, {"step": "CH* → C* + H*", "times": "2", "values": "as above"}, {"step": "CO* + O* → CO2*", "times": "9", "rev-vdW-DF2": [-0.09, 1.02, 2.1, 4.0, 5.4], "r²SCAN+rVV10": [0.17, 1.14, 0.8, 3.0, 4.5], "optB88-vdW": [-0.21, 0.98, 2.5, 4.4, 5.7], "RPBE": [-0.72, 0.95, 2.9, 4.7, 6.0], "bonds_at_the_saddle": "O–C 1.96 Å", "log10_prefactor": 13.0}, {"step": "CO2* → CO2(g)", "times": "9", "rev-vdW-DF2": [0.17, 0.17, 12.3, 12.5, 12.6], "r²SCAN+rVV10": [0.26, 0.26, 11.4, 11.7, 11.9], "optB88-vdW": [0.23, 0.23, 11.7, 12.0, 12.2], "RPBE": [-0.1, 0.0, 13.0, 13.1, 13.1], "log10_prefactor": 14.0}, {"step": "OH* + C* → COH*", "times": "4", "rev-vdW-DF2": [-1.29, 0.71, 5.7, 7.0, 7.9], "r²SCAN+rVV10": [-1.1, 0.84, 4.3, 5.8, 6.9], "optB88-vdW": [-1.31, 0.71, 5.7, 7.0, 8.0], "RPBE": [-1.55, 0.61, 6.8, 7.9, 8.7], "bonds_at_the_saddle": "C–O 2.21 Å", "log10_prefactor": 13.3}, {"step": "COH* → CO* + H*", "times": "4", "rev-vdW-DF2": [-0.48, 0.95, 4.2, 5.7, 6.8], "r²SCAN+rVV10": [-0.52, 1.0, 3.7, 5.3, 6.4], "optB88-vdW": [-0.47, 0.98, 3.9, 5.5, 6.6], "RPBE": [-0.48, 1.01, 3.6, 5.2, 6.4], "bonds_at_the_saddle": "O–H 1.31 Å", "log10_prefactor": 14.1}, {"step": "H* + O* → OH*", "times": "9", "values": "as above"}]}]}, "competing_reactions": {"fastest_steps_of_each_reactant_and_ligand": {"Pt(MeCp)(CH3)3*": [{"step": "Pt(MeCp)(CH3)3* → Pt(CH3)3* + (MeCp)*", "values": "as above"}, {"step": "Pt(MeCp)(CH3)3* + H* → Pt(CH3)3* + MeCpH*", "note": "Its top isn't a converged saddle, but is held where a learned potential's was.", "rev-vdW-DF2": [-2.1, 5.7, 7.1, 8.0], "r²SCAN+rVV10": [-2.27, 0.72, 6.2, 7.4, 8.3], "optB88-vdW": [-2.15, 0.8, 5.3, 6.7, 7.7], "RPBE": [-1.64, 1.05, 2.6, 4.5, 5.8], "log10_prefactor": 13.8}, {"step": "Pt(MeCp)(CH3)3* → Pt(cyclo[C(CH2)CHCHCHCH])(CH3)3* + H*", "rev-vdW-DF2": [-1.36, 0.82, 5.7, 7.0, 8.0], "r²SCAN+rVV10": [-1.67, 0.84, 5.5, 6.9, 7.9], "optB88-vdW": [-1.22, 0.84, 5.5, 6.9, 7.8], "RPBE": [-0.23, 0.97, 4.1, 5.7, 6.9], "bonds_at_the_saddle": "C–H 1.68 Å", "log10_prefactor": 14.3}, {"step": "Pt(MeCp)(CH3)3* → Pt(MeCp)(CH3)3(g)", "rev-vdW-DF2": [1.46, 1.46, 3.3, 6.0, 7.8], "r²SCAN+rVV10": [1.87, 1.87, -0.9, 2.5, 4.8], "optB88-vdW": [1.49, 1.49, 3.1, 5.8, 7.6], "RPBE": [-0.25, 0.0, 13.0, 13.1, 13.1], "log10_prefactor": 18.9}], "H2O2*": [{"step": "H2O2* → 2 OH*", "values": "as above"}, {"step": "H2O2* → H2O2(g)", "rev-vdW-DF2": [0.5, 0.5, 10.6, 11.4, 11.9], "r²SCAN+rVV10": [0.66, 0.66, 8.9, 10.0, 10.7], "optB88-vdW": [0.52, 0.52, 10.4, 11.2, 11.7], "RPBE": [-0.05, 0.0, 13.0, 13.1, 13.1], "log10_prefactor": 15.8}, {"step": "H2O2* → OOH* + H*", "rev-vdW-DF2": [0.15, 0.54, 7.6, 8.3, 8.9], "r²SCAN+rVV10": [0.01, 0.53, 7.7, 8.4, 8.9], "optB88-vdW": [0.22, 0.58, 7.2, 8.0, 8.6], "RPBE": [0.4, 5.2, 6.4, 7.2], "bonds_at_the_saddle": "O–H 1.46 Å", "log10_prefactor": 13.1}], "CH3*": [{"step": "CH3* → CH2* + H*", "values": "as above"}, {"step": "CH3* + O* → CH2* + OH*", "rev-vdW-DF2": [0.12, 1.46, -2.0, 0.5, 2.2], "r²SCAN+rVV10": [0.13, 1.6, -3.4, -0.7, 1.2], "optB88-vdW": [0.19, 1.54, -2.8, -0.2, 1.6], "RPBE": [0.17, 1.55, -2.8, -0.2, 1.6], "bonds_at_the_saddle": "C–H 1.36 Å, H–O 1.22 Å", "log10_prefactor": 13.3}, {"step": "CH3* → CH3(g)", "rev-vdW-DF2": [2.28, 2.28, -7.2, -3.2, -0.5], "r²SCAN+rVV10": [2.24, 2.24, -6.8, -2.9, -0.2], "optB88-vdW": [2.25, 2.25, -6.9, -3.0, -0.3], "RPBE": [1.75, 1.75, -1.6, 1.4, 3.5], "log10_prefactor": 16.8}], "(MeCp)*": [{"step": "(MeCp)* → cyclo[C(CH2)CHCHCHCH]* + H*", "values": "as above"}, {"step": "(MeCp)* + O* → cyclo[C(CH2)CHCHCHCH]* + OH*", "rev-vdW-DF2": [-0.3, 0.87, 4.9, 6.3, 7.2], "r²SCAN+rVV10": [-0.32, 0.95, 4.0, 5.5, 6.6], "optB88-vdW": [-0.28, 0.87, 4.9, 6.2, 7.2], "RPBE": [-0.22, 0.89, 4.6, 6.0, 7.0], "bonds_at_the_saddle": "C–H 1.40 Å, H–O 1.18 Å", "log10_prefactor": 13.9}]}, "the_precursor_alone": {"about": "One dose and purge of the precursor on the clean face at 400 °C, in rev-vdW-DF2's simulation.", "gases_given_off_less_taken_up_per_nm2": {"H2(g)": 12, "Pt(MeCp)(CH3)3(g)": -2.4, "CH4(g)": 0.35, "cyclo[C(CH2)CHCHCHCH](g)": 0.07}, "left_on_each_nm2": {"CCHCHCHC*": 3.4, "CCHCHC*": 1.1}, "one_of_its_routes": "Pt(MeCp)(CH3)3(g) → Pt(s) + CCHCHCHC* + CCHCHC* + 11/2 H2(g)", "steps": [{"step": "Pt(MeCp)(CH3)3(g) → Pt(MeCp)(CH3)3*", "values": "as above"}, {"step": "Pt(MeCp)(CH3)3* → Pt(CH3)3* + (MeCp)*", "values": "as above"}, {"step": "(MeCp)* → cyclo[C(CH2)CHCHCHCH]* + H*", "values": "as above"}, {"step": "cyclo[C(CH2)CHCHCHCH]* → cyclo[C(CH2)CCHCHCH]* + H*", "values": "as above"}, {"step": "cyclo[C(CH2)CCHCHCH]* → cyclo[C(CH)CCHCHCH]* + H*", "values": "as above"}, {"step": "cyclo[C(CH)CCHCHCH]* → CHCCHCHCHC*", "values": "as above"}, {"step": "CHCCHCHCHC* → CCHCHCHC* + CH*", "values": "as above"}, {"step": "Pt(CH3)3* → Pt(CH3)2* + CH3*", "values": "as above"}, {"step": "Pt(CH3)2* → Pt(CH3)* + CH3*", "values": "as above"}, {"step": "Pt(CH3)* → Pt* + CH3*", "values": "as above"}, {"step": "CH3* → CH2* + H*", "times": "3", "values": "as above"}, {"step": "CH2* → CH* + H*", "times": "3", "values": "as above"}, {"step": "CH* → C* + H*", "times": "3", "values": "as above"}, {"step": "CH* + C* → CHC*", "rev-vdW-DF2": [0.85, 1.52, -3.2, -0.4, 1.6], "r²SCAN+rVV10": [1.0, 1.57, -3.8, -0.9, 1.2], "optB88-vdW": [0.84, 1.59, -4.0, -1.1, 1.0], "RPBE": [0.84, 1.65, -4.6, -1.5, 0.6], "bonds_at_the_saddle": "C–C 1.52 Å", "log10_prefactor": 13.0}, {"step": "CHC* + H* → C2H2*", "rev-vdW-DF2": [-0.66, 5.6, 6.9, 7.7], "r²SCAN+rVV10": [-0.5, 0.74, 4.6, 6.0, 7.0], "optB88-vdW": [-0.78, 0.61, 5.9, 7.1, 8.0], "RPBE": [-0.79, 0.6, 6.1, 7.2, 8.0], "bonds_at_the_saddle": "C–H 1.58 Å", "log10_prefactor": 12.5}, {"step": "C2H2* + C* → CHCHC*", "values": "as above"}, {"step": "CHCHC* + C* → CCHCHC*", "values": "as above"}, {"step": "2 H* → H2*, with no saddle by assumption", "times": "11/2", "note": "Many starts of H2* fell apart as they relaxed on the learned potential PET-MAD, so the simulation lets it split and rejoin with no saddle, beside any path that has one. DFT didn't test that.", "reaction_energy_eV": {"rev-vdW-DF2": 0.86, "r²SCAN+rVV10": 1.13, "optB88-vdW": 0.69, "RPBE": 0.65}}, {"step": "H2* → H2(g)", "times": "11/2", "rev-vdW-DF2": [0.06, 0.06, 11.6, 11.6, 11.5], "r²SCAN+rVV10": [0.08, 0.08, 11.4, 11.4, 11.3], "optB88-vdW": [0.07, 0.07, 11.5, 11.5, 11.4], "RPBE": [-0.04, 0.0, 12.7, 12.4, 12.3], "log10_prefactor": 12.1}, {"step": "Pt* → Pt(s)", "values": "as above"}]}, "by_thermodynamics": {"about": "Each reactant's most favourable overall reaction by itself or with the film, whatever its rate, among the calculated solids and this network's gases, by rev-vdW-DF2's free energy at 300 °C.", "Pt(MeCp)(CH3)3": {"reaction": "Pt(MeCp)(CH3)3(g) → Pt(s) + 5 C(s) + 4 CH4(g)", "electronic energy, and free energy at 200, 300 and 400 °C with each gas at 1 bar, in eV": {"rev-vdW-DF2": [-4.86, -6.52, -6.84, -7.13], "r²SCAN+rVV10": [-4.99, -6.66, -6.97, -7.27], "optB88-vdW": [-4.93, -6.59, -6.9, -7.2], "RPBE": [-4.33, -6.0, -6.31, -6.61]}, "agreement": "The functionals agree on the sign at 300 °C, where they differ by up to 0.66 eV, or 10% of its mean size."}, "H2O2": {"reaction": "3/4 Pt(s) + H2O2(g) → 1/4 Pt3O4(s) + H2O(g)", "electronic energy, and free energy at 200, 300 and 400 °C with each gas at 1 bar, in eV": {"rev-vdW-DF2": [-1.96, -1.85, -1.82, -1.8], "r²SCAN+rVV10": [-2.16, -2.05, -2.03, -2.0], "optB88-vdW": [-2.08, -1.97, -1.94, -1.92], "RPBE": [-1.64, -1.53, -1.51, -1.48]}, "agreement": "The functionals agree on the sign at 300 °C, where they differ by up to 0.52 eV, or 28% of its mean size."}}, "decomposition_in_the_gas": {"method": "Single points in Gaussian bases in our DFT code, on PBE0-D3(BJ) structures, for the single steps that a search with the learned potential OrbMol-v2 found likeliest. Saddles have transition-state theory's rates, and bonds that break without one a ceiling, from rejoining at every collision. The rates are for 10 Pa of the vapour in 100 Pa of N2, and are forward ones alone, so less is lost where the products rejoin. Surfaces, chains and routes of several steps aren't counted, and can be far faster. Against 5 measured rates of silanes' and aluminium alkyls' eliminations at high pressure, the rates were off by a mean factor of 18.1 in ωB97M-V, 19.8 in PBE0-D3(BJ) and 86.0 in r²SCAN-D4. As free-energy barriers, in ωB97M-V, 8 differences between them of over 0.2 eV (0.68 on average) were 29% off, and 100% had the right sign. So ωB97M-V missed our pass mark (tenfold, with differences under 50% off and 85% right in sign). No transition metal's rate was checked, nor the slowing at low pressure. These rates aren't in the simulation.", "Pt(MeCp)(CH3)3": {"fastest_at_400_°C": "Pt(MeCp)(CH3)3 → Pt(MeCp)(CH3)2 + CH3", "doubts": ["The total lacks Pt(MeCp)(CH3)3 → Pt(MeCp)(CH2)(CH3) + CH4, which has no rate but may be faster."], "log10 of a ceiling on the calculated channels' forward rate per second at 200, 300 and 400 °C": {"ωB97M-V": [-5.0, -0.8, 2.1], "PBE0-D3(BJ)": [-4.4, -0.4, 2.5], "r²SCAN-D4": [-3.2, 0.7, 3.4], "ωB97M(2)": [-6.5, -2.1, 1.0], "CCSD(T)": [-6.0, -1.7, 1.4]}}, "H2O2": {"fastest_at_400_°C": "H2O2 → 2 OH", "doubts": ["The total lacks H2O2 → H2 + O2, which has no rate but may be faster."], "log10 of a ceiling on the calculated channels' forward rate per second at 200, 300 and 400 °C": {"ωB97M-V": [-11.9, -8.1, -5.5], "PBE0-D3(BJ)": [-11.1, -7.5, -4.9], "r²SCAN-D4": [-10.5, -7.0, -4.5], "ωB97M(2)": [-12.1, -8.3, -5.6], "CCSD(T)": [-11.5, -7.8, -5.2]}}}}, "simulated_growth": {"about": "Simulated every 25 °C. Growth is the metal's atoms a nm² in the last cycle, and counts from 0.15. It's unlimited, as in chemical vapour deposition, if it's over 30 or if a dose of the precursor by itself still deposits over a quarter as much after 200 to 1,900 s of it, on the shared steps, which lack any traps or routes that this cycle's add. That deposit may then still be changing, by tenfold or more. What one reactant deposits otherwise is named at about that share, and etching is a net loss of the metal. Such rates assume an endless supply of gas. Self-limited growth needn't be saturated, since the cycle may clear the residues that stop a reactant by itself. A window is where growth is self-limited, the metal's share of the deposit is within 9 at.% of the film's, the precursor doesn't go on depositing with its residues, and no foreign solid is named. One is named only if it's favoured at the end of every dose (in unlimited growth, of the precursor's), among the elements and the incomplete set of compounds, nearly all binary, that were calculated. The face also has to hold over one atom a nm² of each of its foreign elements, even if only in whole ligands, so a solid may be favoured within a window too. Of several, the one that gains most for each of its atoms is named, though another may be more stable. All four functionals put every checked deposition from a halide, a carbonyl or RuO4 too far uphill, by about half of its enthalpy's mean size, so a lack of growth, or etching, may be false even where they agree.", "doubt": "The precursor's carbon has no sink in the model's main runs, so any that stays shuts the face, and limits the growth by assumption. A lack of deposition by the precursor alone, or a window's upper end, is therefore no sign that it's stable. In the other limit, if its carbon can also become graphite with no barrier, which may be too easy, the precursor alone first goes on depositing at 425 °C in rev-vdW-DF2. Only bare C atoms and chains become graphite, so any other fragments can jam the face, and delay that by over 100 K. PtO2 leaves as fast as its vapour pressure in the model allows at 425 to 525 °C in rev-vdW-DF2; 625 to 650 °C in r²SCAN+rVV10; 450 to 600 °C in optB88-vdW. That rate is an upper bound, and the pressure can be several powers of ten off, so any etching, onset or end of growth there is unsure. Up to 400 °C the film is etched as PtO2 in only some functionals (225 to 400 °C in RPBE), so that may be their error. At 225 °C that gas's vapour pressure is about 1e-15 Pa in rev-vdW-DF2, 1e-23 Pa in r²SCAN+rVV10, 1e-16 Pa in optB88-vdW and 1e0 Pa in RPBE. Near or below the simulated amounts of O*, DFT's layers rebuild the face or react, so their saturation is unsure, and a real face may go on reacting.", "rev-vdW-DF2": {"outcomes": {"50 to 75 °C": "no growth of Pt, with solid C favoured", "100 to 150 °C": "self-limited growth, with solid C favoured", "175 to 475 °C": "self-limited growth", "500 to 650 °C": "etching"}, "°C": [100, 150, 200, 250, 300, 350, 400], "Pt in a cycle": [0.18, 1.2, 1.8, 2.2, 2.5, 2.5, 2.5], "Pt from the precursor alone, with no sink for its carbon": [0, 0.0052, 0, 0, 0, 0, 0], "Pt from the precursor alone, if its residues can form solids, and its carbon graphite, with no barrier": [0.006, 0.0087, 0, 0, 0, 0, 0.029], "C left in broken ligands by its first dose": [10, 10, 12, 17, 20, 20, 21], "at_75_°C_where_the_cycles_give_no_growth": {"left_on_each_nm2": {"O*": 8.1, "CCHCHCHC*": 3.8, "PtO2*": 1.2, "CCHCHC*": 0.33}, "most_limiting_step": "H2O2* → 2 OH*, in the dose and purge of H2O2. Its barrier on the bare face is 0.14 eV. Made ten times faster both ways, it raises the growth a few cycles later from 0.037 to 0.083, the most of 45 tried that pile up no residue. Over the last 20 of 200 more cycles the mean growth is 0.087 with that haste, and 0.032 without."}}, "r²SCAN+rVV10": {"outcomes": {"50 to 100 °C": "no growth of Pt, with solid C favoured", "125 to 150 °C": "no growth of Pt, with solid PtO2 favoured", "175 to 200 °C": "self-limited growth, with solid C favoured", "225 to 650 °C": "self-limited growth"}, "°C": [100, 150, 200, 250, 300, 350, 400], "Pt in a cycle": [0, 0.11, 0.98, 2.0, 2.3, 2.4, 2.4], "Pt from the precursor alone, with no sink for its carbon": [0, 0, 0, 0, 0, 0, 0], "Pt from the precursor alone, if its residues can form solids, and its carbon graphite, with no barrier": [0.011, 0.0058, 0, 0, 0, 0, 0], "C left in broken ligands by its first dose": [11, 11, 13, 16, 20, 20, 20], "at_150_°C_where_the_cycles_give_no_growth": {"left_on_each_nm2": {"O*": 11, "CCHCHC*": 4.2, "C*": 0.051}, "most_limiting_step": "CCHCHC* + O* → CCHCHCO*, in the dose and purge of H2O2. Its barrier on the bare face is 2.03 eV. Made ten times faster both ways, it raises the growth a few cycles later from 0.11 to 0.35, the most of 51 tried that pile up no residue. Over the last 20 of 200 more cycles the mean growth is 0.32 with that haste, and 0.11 without."}}, "optB88-vdW": {"outcomes": {"50 to 75 °C": "no growth of Pt, with solid C favoured", "100 to 150 °C": "self-limited growth, with solid C favoured", "175 to 500 °C": "self-limited growth", "525 to 650 °C": "etching"}, "°C": [100, 150, 200, 250, 300, 350, 400], "Pt in a cycle": [0.18, 1.3, 2.2, 2.9, 3.9, 3.7, 3.4], "Pt from the precursor alone, with no sink for its carbon": [0.0076, 0.014, 0, 0, 0, 0, 0], "Pt from the precursor alone, if its residues can form solids, and its carbon graphite, with no barrier": [0.0076, 0.015, 0.0089, 0.044, 0.026, 0.029, 1.4], "still_changing_in_the_last_cycle": "50 °C", "C left in broken ligands by its first dose": [10, 11, 13, 14, 20, 21, 22], "at_75_°C_where_the_cycles_give_no_growth": {"left_on_each_nm2": {"PtO2*": 3.7, "CCHCHCHC*": 3.1, "O*": 2.1}, "most_limiting_step": "None was confirmed. Making CH* + OH* → CHOH* ten times faster both ways raises the growth a few cycles later from 0.04 to 0.1, the most of 49 tried that pile up no residue, but that gain fades. Over the last 20 of 200 more cycles the mean growth is -0.00092 with that haste, and 0.034 without. No other step was followed so long."}}, "RPBE": {"outcomes": {"50 to 200 °C": "no growth of Pt", "225 to 650 °C": "etching"}, "°C": [100, 150, 200, 250, 300, 350, 400], "Pt in a cycle": [0, -0.016, -0.096, -0.39, -1.2, -3.2, -7.5], "Pt from the precursor alone, with no sink for its carbon": [0, 0, 0, 0, 0, 0, 0], "Pt from the precursor alone, if its residues can form solids, and its carbon graphite, with no barrier": [0, 0, 0, 0, 0, 0, 0], "C left in broken ligands by its first dose": [0, 0, 0, 0, 0, 0, 0], "at_200_°C_where_the_cycles_give_no_growth": {"left_on_each_nm2": {"O*": 3.1}}}, "rev-vdW-DF2, if every adsorbate crowds every other": {"50 to 75 °C": "no growth of Pt, with solid PtO2 favoured", "100 to 150 °C": "no growth of Pt, with solid C favoured", "175 to 200 °C": "no growth of Pt, with solid PtO2 favoured", "225 to 250 °C": "self-limited growth, with solid C favoured", "275 to 475 °C": "self-limited growth", "500 to 650 °C": "etching"}}, "one_simulated_cycle": {"about": "Cycle 3 of rev-vdW-DF2's simulation at 300 °C, on each nm². Only the largest amounts are given.", "doses": [{"dose": "Pt(MeCp)(CH3)3", "gases_given_off_less_taken_up": {"H2(g)": 9.2, "H2O(g)": 3.3, "Pt(MeCp)(CH3)3(g)": -2.5, "CO2(g)": 0.85, "CH4(g)": 0.73, "CO(g)": 0.16, "cyclo[C(CH2)CHCHCHCH](g)": 0.023}, "left_after_its_purge": {"CCHCHCHC*": 2.6, "CCHCHC*": 1.8}}, {"dose": "H2O2", "gases_given_off_less_taken_up": {"H2O(g)": 390, "H2O2(g)": -380, "O2(g)": 170, "CO2(g)": 20}, "left_after_its_purge": {"O*": 5.1}}]}, "simulated_window_up_to_400_°C": {"rev-vdW-DF2": "175 to 400 °C", "r²SCAN+rVV10": "225 to 400 °C", "optB88-vdW": "175 to 400 °C", "RPBE": "none", "agreement": "The functionals disagree on whether there is one.", "rev-vdW-DF2, if every adsorbate crowds every other": "275 to 400 °C", "rev-vdW-DF2, if the steps whose tops weren't found have no barrier": "175 to 400 °C", "what the precursor's own deposition leaves of each window if its carbon can also become graphite with no barrier": {"rev-vdW-DF2": "175 to 400 °C", "r²SCAN+rVV10": "225 to 400 °C", "optB88-vdW": "175 to 375 °C"}, "caveat": "Within rev-vdW-DF2's window, a long dose of the precursor by itself favours solid C. It might go on decomposing on that solid, which the model can't show, so a real window may end far lower.", "solids_within_a_cycle": "At 300 °C rev-vdW-DF2 favours solid C after Pt(MeCp)(CH3)3, by 0.99 eV an atom; and Pt3O4 after H2O2, by 0.27 eV an atom. The model keeps such atoms on top, for another dose to remove, so a real film may be less pure, or that solid.", "self-limited growth, without the window's other conditions": {"rev-vdW-DF2": "100 to 400 °C", "r²SCAN+rVV10": "175 to 400 °C", "optB88-vdW": "100 to 400 °C", "RPBE": "none"}}}